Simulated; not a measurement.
{"reaction": "[MnF₄(H₂O)₂]⁻ + e⁻ ⇌ [MnF₄(H₂O)₂]²⁻", "what": "Reduction of Mn(III) with 4 × fluoride, at a net charge of −1, to Mn(II), with no proton", "ligand": {"name": "fluoride", "as_a_neutral_molecule": "HF", "SMILES_without_its_movable_protons,_and_with_its_donors_numbered": "[F-:1]"}, "about": "An equilibrium in water at 25 °C and infinite dilution, of the sort that decides what wet etches, cleans and polishes dissolve and keep in solution. A complex here has one central atom, and is given in its lowest form found, with whatever number of bound waters that has. Ions and ligands are crossed to fill series, so many of these species would really precipitate, polymerise or react further, or form too slowly to be seen, and none of that is considered.", "series": ["Reduction of M(III) with 4 × fluoride, at a net charge of −1, to M(II), with no proton", "Reduction of Mn(III) with 4 × L, at a net charge of −1, to Mn(II), with no proton", "Reduction of Mn(III) with n × fluoride, at a net charge of +3 − n, to Mn(II), with no proton", "Reduction of Mn(III) with 4 × fluoride, at a net charge of q, to Mn(II), with no proton"], "method": {"solvent": "There are two models of the water, both inside a continuum. The fuller one gives each solute 12 explicit outer waters, beyond any that are bound to its centre. The other has no outer waters. The continuum has no hydrogen bonds, and hydrates small or highly charged ions too weakly, so without outer waters a reaction that neutralises charge is often too favourable by many powers of ten.", "structures": "The learned potential OrbMol-v2, with a cheap continuum and corrections from DFT, searched the number of bound waters, the donors, the protons' places, the shape and the conformation. The lowest forms were then relaxed in B3LYP-D4 by PySCF, in C-PCM water with SMD's radii, with def2-SVP on H to F, def2-TZVP on heavier atoms (less the main groups' f functions), and diffuse functions on N, chalcogens and halogens. They were ranked by their free energy in ωB97M-V, the main method, less 8 kJ/mol for each bound water, which is our estimate of its gain from outer waters. The lowest was given outer waters, as were any close second and any likely form with one or two more bound waters, which may last only among outer ones. The lowest of those was then taken, by that method and the potential's vibrations, or by DFT's own where those were in doubt. It's used in every method. The model with no outer waters uses the form from which that cluster was begun, which needn't be its own lowest. Except under its clusters, a species is described below as it is with no outer waters.", "outer_waters": "The learned potential searched about 250 arrangements of the outer waters on that form, and B3LYP-D4 relaxed the whole of the likeliest cluster in which the solute keeps its protons and ligands. Its vibrations are from one-sided differences of DFT's forces, less the potential's estimate of their anharmonic error. A solute X has the chemical potential of X(H₂O)₁₂, less that of (H₂O)₁₂ at a twelfth of the liquid's concentration. One minimum so stands for the liquid's many arrangements. Bound waters may come off as it relaxes, which leaves more than 12 outer ones, and those further ones are subtracted at water's own chemical potential. The solute's conformation isn't searched again among the waters, so it may keep an inner hydrogen bond that they would really open. A free ligand, or an ion with only water's ligands, usually has the mean of two or three independent searches. Any CCSD(T) value with outer waters is ωB97M-V's, plus what CCSD(T) changes in the reaction without them, in which each proton is for this counted as H₃O⁺ less H₂O. There is none if a species has another form among the waters.", "free_energies": "All methods share the terms for nuclear motion: a rigid rotor with B3LYP-D4's unscaled harmonic vibrations, from differences of its forces, with Grimme's free-rotor entropy for modes under about 100 cm⁻¹. Small imaginary wavenumbers, which waters' nearly free turns often give, count as real. The terms include the spin's multiplicity and the symmetry number, which for a complex and its clusters is that of its donors on the nearest ideal polyhedron, halved if it's chiral and its ligand isn't. A linear complex has the whole molecule's, if that is larger. Other forms, conformers and orbital degeneracy aren't counted. Solutes are at 1 mol/L, and water is the pure liquid.", "stand_ins": "So it searched again, with a closed-shell element standing in for the centre, for the forms and outer waters of [MnF₄(H₂O)₂]⁻, and for the forms and outer waters of [MnF₄]²⁻. DFT relaxed both results with the real element, and the second was taken if it was clearly lower or a new form.", "energies": "Final energies are single points by PySCF, in the def2-TZVPD basis with density fitting, in SMD's continuum of water at 25 °C, with SMD18's radii for Br and I and at least 2 Å for each metal. Elements past Kr have def2's scalar-relativistic core potentials, and there is no other relativity, no spin–orbit coupling and no counterpoise correction. The second continuum is C-PCM, with 1.2 times the van der Waals radii (1.32 Å for H, and at least 2.4 Å for metals) and no surface tensions. The values in a vacuum are on the same structures. There most ions with two or more negative charges don't bind their last electrons, which only the basis holds in. Open shells are unrestricted. Several fillings of the centre's open shell were tried where its levels lie close.", "water": "With outer waters, a water molecule's chemical potential is the step from (H₂O)₁₂ to (H₂O)₁₃, by the means of about 16 searches of each. Without them, it's that of one molecule in the continuum, at 55.34 mol/L.", "protons": "With outer waters, the proton's chemical potential is calculated, as the step from (H₂O)₁₂ to H⁺(H₂O)₁₂. Without them it isn't calculated: its hydration free energy is −1112.5 kJ/mol, which Tissandier and colleagues derived from measurements (as given by Kelly, Cramer and Truhlar, J. Phys. Chem. B 111, 408).", "electrons": "The electron is at the standard hydrogen electrode, with H₂ gas at 1 bar calculated in the same method.", "properties": "Charges, spins and Wiberg's bond orders are of ωB97M-V's orbitals in SMD, in intrinsic atomic orbitals that are built on the free atoms' Hartree–Fock orbitals. The frontier levels are that calculation's too, where the lowest empty one is often a diffuse state, and the dipole is about the centre of mass.", "tests": "Of 464 species that were searched again with twice the starts, 13 came out over 14 kJ/mol lower with outer waters, which is 2.5 powers of ten in a constant, and 13 as much higher. The largest fall was 25 kJ/mol. Of 925 searches of outer waters on ions that had several, 1 ended over 25 kJ/mol above their middle one, or the lower of two. Such a stray is left out, but wouldn't be noticed in a complex with a ligand, which nearly always has only one. In 189 reactions with no outer waters, ωB97M-V/def2-QZVPPD was 2.9 kJ/mol from the main method on average (4.2% of their free energies' mean size). In 189 reactions with no outer waters, ωB97M-V by Psi4 was 0.9 kJ/mol from the main method on average (1.3% of their free energies' mean size).", "runs": "The runs below include those on rival forms, whose warnings needn't apply to the forms that are used."}, "results": [{"model": "with 12 outer waters", "equation": "[MnF₄(H₂O)₂]⁻ + e⁻ ⇌ [MnF₄(H₂O)₂]²⁻", "known_error": "Against 76 potentials that were measured, or follow from measured constants, ωB97M-V's values with 12 outer waters were 0.20 V off on average (34% of their mean size), with a mean error of +0.12. The other methods' average misses were: PBE0-D3(BJ) 0.19, r²SCAN-D4 0.31, CCSD(T) 0.08 (on 12). Between like-charged cases that differ only in the ion or the ligand, the 104 changes were off by 35% of their measured mean size, and 96% of the 83 of 0.2 V or more had the right sign. Within one oxidation state, the 46 changes were off by 14% of their measured mean size, and 100% of the 35 of 0.2 V or more had the right sign. The check of ωB97M-V, whose marks were 0.3 V, 50% and 85%, was passed. For the 4 with this case's charges, the mean error was +0.44. For the 7 with this ion, the mean error was +0.19, with a standard deviation of 0.16. Too few have this ligand to give an error for those.", "scatter": "Independent searches of one solute's outer waters scatter by about 6 kJ/mol, which here is a standard deviation of about 0.08 in the value.", "standard potential against the hydrogen electrode, in V": {"ωB97M-V": 0.52, "PBE0-D3(BJ)": 0.49, "r²SCAN-D4": -0.04}, "agreement": "The 3 methods differ in sign, and span 0.56, or 108% of ωB97M-V's value. They share the structures and the model of the water, whose errors aren't in that spread."}, {"model": "with no outer waters", "equation": "[MnF₄(H₂O)₂]⁻ + e⁻ ⇌ [MnF₄]²⁻ + 2 H₂O", "known_error": "Against 76 potentials that were measured, or follow from measured constants, ωB97M-V's values with no outer waters were 0.47 V off on average (83% of their mean size), with a mean error of +0.43. The other methods' average misses were: PBE0-D3(BJ) 0.36, r²SCAN-D4 0.27, LC-ωPBE-D3(BJ) 0.44, CCSD(T) 0.29 (on 12). Between like-charged cases that differ only in the ion or the ligand, the 104 changes were off by 29% of their measured mean size, and 99% of the 83 of 0.2 V or more had the right sign. Within one oxidation state, the 46 changes were off by 18% of their measured mean size, and 100% of the 35 of 0.2 V or more had the right sign. The check of ωB97M-V, whose marks were 0.3 V, 50% and 85%, was missed. For the 4 with this case's charges, the mean error was +0.18. For the 7 with this ion, the mean error was +0.57, with a standard deviation of 0.27. Too few have this ligand to give an error for those.", "standard potential against the hydrogen electrode, in V": {"ωB97M-V": 0.13, "PBE0-D3(BJ)": -0.05, "r²SCAN-D4": -0.67, "LC-ωPBE-D3(BJ)": 0.07}, "agreement": "The 4 methods differ in sign, and span 0.80, or 615% of ωB97M-V's value. They share the structures and the model of the water, whose errors aren't in that spread.", "in_another_continuum": {"ωB97M-V in C-PCM": 0.11}}], "free_energy's_parts_kJ_per_mol, with H₂ as the reductant": {"ωB97M-V energy in a vacuum": 1768.7, "ωB97M-V SMD solvation": -587.1, "the protons' cited hydration": -1112.5, "B3LYP-D4 nuclear motion, with spin and symmetry": -81.8, "total with no outer waters": -12.6, "ωB97M-V change to the model with outer waters": -37.2, "total with 12 outer waters": -49.8}, "species": [{"species": "[MnF₄(H₂O)₂]⁻", "spin": "quintet", "spins_tried": ["quintet"], "ωB97M-V_⟨S²⟩": 6.025, "coordination_number": 6, "shape": "octahedral", "opposite_each_other": ["F and F", "F and F", "H₂O and H₂O"], "bonds_to_the_centre": [{"donor": "F", "B3LYP-D4_lengths_Å": [1.856, 1.857, 1.857, 1.857], "ωB97M-V_bond_orders": [0.43, 0.43, 0.43, 0.43]}, {"donor": "H₂O", "B3LYP-D4_lengths_Å": [2.349, 2.35], "ωB97M-V_bond_orders": [0.12, 0.12]}], "ωB97M-V_charges_e": {"Mn": 1.76, "F, on average": -0.72, "H₂O, on average": 0.06}, "ωB97M-V_spin_on_the_centre": 3.8, "most_positive_proton": {"on": "O", "ωB97M-V_charge_e": 0.424, "B3LYP-D4_bond_length_Å": 0.971}, "ωB97M-V_levels_eV": {"highest filled": -10.267, "lowest empty": 0.084}, "ωB97M-V_dipole_D": 2.1, "ωB97M-V_SMD_solvation_energy_kJ_per_mol": -340.7, "B3LYP-D4_zero_point_energy_kJ_per_mol": 144.2, "symmetry_number": 8, "searched": {"relaxations by the learned potential": 352, "constitutions ranked by DFT": 10, "forms that DFT began to relax": 14}, "other_forms": [{"form": "[MnF₄(H₂O)]⁻", "spin": "quintet", "shape": "square pyramidal", "donors": {"F": 4, "H₂O": 1}, "free_energy_above_it_with_no_outer_waters_kJ_per_mol": {"ωB97M-V": 5.7, "PBE0-D3(BJ)": -0.5, "r²SCAN-D4": 3.5, "LC-ωPBE-D3(BJ)": -1.5}}], "B3LYP-D4_harmonic_wavenumbers_cm⁻¹": "27i 57 94 95 126 142 154 203 213 228 257 259 279 362 373 397 450 453 516 542 544 1574 1579 3759 3760 3834 3835", "B3LYP-D4_atoms_Å": "Mn 0.000 0.000 0.000; F 0.947 -1.475 0.612; F -1.084 -1.116 -1.013; F -0.919 1.478 -0.650; F 1.052 1.113 1.049; O 1.517 0.158 -1.786; O -1.488 -0.195 1.809; H 2.436 0.025 -1.506; H 1.510 1.034 -2.204; H -1.930 0.646 2.013; H -2.213 -0.813 1.623", "its_clusters_with_outer_waters": [{"hydrogen_bonds_given_to_the_outer_waters": 4, "hydrogen_bonds_taken_from_them": 7, "ωB97M-V_charge_on_them_e": -0.11, "B3LYP-D4_bonds_to_the_centre_Å": {"F": [1.853, 1.856, 1.877, 1.895], "H₂O": [2.259, 2.266]}, "ωB97M-V_chemical_potential_less_that_with_no_outer_waters_kJ_per_mol": -25.9}], "the_first_cluster's_B3LYP-D4_atoms_Å": "Mn 0.000 0.000 0.000; F 0.949 -1.316 0.896; F -0.446 -1.215 -1.330; F -0.917 1.333 -0.953; F 0.376 1.254 1.370; O 1.904 0.641 -1.032; O -1.828 -0.543 1.223; H 2.689 0.337 -0.511; H 1.987 1.628 -1.031; H -2.424 0.224 1.424; H -2.413 -1.271 0.891; O -3.625 1.384 -0.941; H -2.647 1.457 -0.964; H -3.821 1.373 0.014; O 2.167 3.377 -0.921; H 1.235 3.697 -0.818; H 2.590 3.563 -0.069; O 4.021 -0.030 0.597; H 3.681 0.479 1.372; H 4.839 0.419 0.338; O -0.502 3.996 -0.750; H -0.707 3.058 -0.951; H -0.737 4.054 0.200; O -1.205 3.345 1.893; H -0.574 2.596 1.783; H -0.964 3.770 2.730; O -3.125 0.700 4.594; H -2.794 1.409 5.165; H -2.350 0.101 4.448; O -3.402 -2.549 0.251; H -3.427 -2.140 -0.652; H -4.313 -2.497 0.579; O -3.370 1.586 1.972; H -3.393 1.309 2.920; H -2.688 2.296 1.950; O 2.720 1.280 2.643; H 1.858 1.390 2.178; H 2.969 2.161 2.959; O -3.091 -1.160 -2.076; H -3.394 -0.294 -1.724; H -2.122 -1.152 -1.916; O -1.193 -1.096 3.865; H -1.387 -0.971 2.907; H -0.211 -1.056 3.911; O 1.598 -1.185 3.521; H 2.059 -0.324 3.530; H 1.395 -1.307 2.567"}, {"species": "[MnF₄]²⁻", "spin": "sextet", "spins_tried": ["sextet"], "ωB97M-V_⟨S²⟩": 8.753, "coordination_number": 4, "shape": "tetrahedral", "bonds_to_the_centre": [{"donor": "F", "B3LYP-D4_lengths_Å": [2.011, 2.011, 2.011, 2.012], "ωB97M-V_bond_orders": [0.25, 0.25, 0.25, 0.25]}], "ωB97M-V_charges_e": {"Mn": 1.45, "F, on average": -0.86}, "ωB97M-V_spin_on_the_centre": 4.75, "ωB97M-V_levels_eV": {"highest filled": -8.671, "lowest empty": 0.941}, "ωB97M-V_dipole_D": 0.03, "ωB97M-V_SMD_solvation_energy_kJ_per_mol": -866.1, "B3LYP-D4_zero_point_energy_kJ_per_mol": 12.0, "B3LYP-D4_symmetric_stretch_of_the_bonds_to_the_centre_cm⁻¹": 404, "symmetry_number": 12, "searched": {"relaxations by the learned potential": 704, "constitutions ranked by DFT": 14, "forms that DFT began to relax": 16}, "B3LYP-D4_harmonic_wavenumbers_cm⁻¹": "75 77 93 95 97 390 391 392 404", "B3LYP-D4_atoms_Å": "Mn 0.000 0.000 0.000; F -1.686 1.051 -0.314; F 0.073 -1.550 -1.280; F 1.595 1.187 -0.298; F 0.028 -0.692 1.889", "forms_compared_with_outer_waters": {"about": "Each is from its own search, and as DFT left it. Their free energies are by ωB97M-V and the learned potential's vibrations, and are unsure by about 10 kJ/mol. ", "forms": [{"form": "[MnF₄(H₂O)₂]²⁻", "spin": "sextet", "shape": "octahedral", "donors": {"F": 4, "H₂O": 2}, "free_energy_kJ_per_mol": 0}, {"form": "[MnF₄]²⁻", "spin": "sextet", "shape": "tetrahedral", "donors": {"F": 4}, "free_energy_kJ_per_mol": 1}]}, "its_clusters_with_outer_waters": [{"its_form_in_this_cluster": {"form": "[MnF₄(H₂O)₂]²⁻", "spin": "sextet", "shape": "octahedral", "donors": {"F": 4, "H₂O": 2}}, "hydrogen_bonds_given_to_the_outer_waters": 4, "hydrogen_bonds_taken_from_them": 9, "ωB97M-V_charge_on_them_e": -0.51, "B3LYP-D4_bonds_to_the_centre_Å": {"F": [2.068, 2.139, 2.156, 2.164], "H₂O": [2.273, 2.288]}, "ωB97M-V_chemical_potential_less_that_with_no_outer_waters_kJ_per_mol": -88.3}], "the_first_cluster's_B3LYP-D4_atoms_Å": "Mn 0.000 0.000 0.000; F -0.781 0.834 1.808; F -1.499 -1.419 -0.130; F 0.741 -0.567 -1.952; F 1.345 -1.282 1.095; O 1.776 1.442 0.031; O -1.073 1.726 -1.019; H 2.195 1.494 0.916; H 1.647 2.341 -0.322; H -0.449 2.363 -1.433; H -1.785 1.538 -1.674; O 2.608 -3.431 0.323; H 3.483 -3.409 0.738; H 2.145 -2.616 0.654; O 2.765 0.567 2.472; H 2.358 -0.196 2.000; H 2.095 0.776 3.156; O 0.495 -2.040 3.539; H 0.780 -1.830 2.620; H 0.426 -1.156 3.949; O 0.459 0.775 4.058; H -0.079 0.865 3.219; H 0.097 1.416 4.686; O -3.846 -0.357 -0.320; H -2.963 -0.823 -0.257; H -3.776 0.335 0.377; O -3.290 1.529 1.685; H -3.310 2.422 1.312; H -2.322 1.296 1.739; O 0.997 3.314 -1.919; H 0.936 4.177 -2.353; H 1.340 2.679 -2.601; O 2.553 -2.493 -2.300; H 2.647 -2.899 -1.409; H 1.915 -1.753 -2.154; O 1.735 1.271 -3.537; H 1.388 0.557 -2.940; H 2.690 1.114 -3.591; O -3.231 1.011 -2.576; H -3.862 1.737 -2.694; H -3.563 0.506 -1.784; O -1.068 -1.644 -3.552; H -1.141 -1.056 -4.318; H -0.425 -1.194 -2.948; O 0.722 -3.799 -3.967; H 1.430 -3.442 -3.383; H 0.026 -3.108 -3.908"}], "run_times": ["a search by a learned potential (OrbMol-v2, with a cheap continuum), with single points and forces by B3LYP-D4 in C-PCM water in PySCF, 2 runs (11 atoms): 116 to 157 s each on 8 vCPUs (AMD EPYC, Intel Xeon).", "relaxation of the likeliest forms by B3LYP-D4 in C-PCM water, in PySCF, 4 runs (11 atoms): 252 to 467 s each on 8 vCPUs (AMD EPYC).", "a search by a learned potential (OrbMol-v2, with a cheap continuum and a closed-shell stand-in for the centre), with single points and forces by B3LYP-D4 in C-PCM water in PySCF, 2 runs (11 atoms): 106 to 140 s each on 8 vCPUs (AMD EPYC).", "a search by a learned potential (OrbMol-v2, with a cheap continuum), with single points by B3LYP-D4 in C-PCM water in PySCF, 2 runs (3 to 8 atoms): 18 to 54 s each on 8 vCPUs (AMD EPYC, Intel Xeon).", "relaxation of the likeliest forms by B3LYP-D4 in C-PCM water, in PySCF, 3 runs (3 to 5 atoms): 17 to 36 s each on 4 vCPUs (AMD EPYC).", "vibrations by B3LYP-D4 in C-PCM water, in PySCF, 4 runs (2 to 8 atoms): 5 to 125 s each on 4 vCPUs (AMD EPYC).", "def2-TZVPD single points in PySCF, in four functionals in SMD water, and in ωB97M-V also in C-PCM and a vacuum, 9 runs (2 to 11 atoms): 5 to 383 s each on 4 vCPUs (AMD EPYC).", "vibrations by B3LYP-D4 in C-PCM water, in PySCF (11 atoms): 115 s on 16 vCPUs (Intel Xeon).", "a search of outer waters by a learned potential (OrbMol-v2, with a cheap continuum), 3 runs (41 to 47 atoms): 379 to 1,065 s each on 32 vCPUs (AMD EPYC, Intel Xeon).", "relaxation with outer waters by B3LYP-D4 in C-PCM water, in PySCF, 6 runs (41 to 47 atoms): 896 to 1,941 s each on 16 vCPUs (AMD EPYC, Intel Xeon).", "a search of outer waters by a learned potential (OrbMol-v2, with a cheap continuum), with a closed-shell stand-in for the centre, 3 runs (41 to 47 atoms): 820 to 1,574 s each on 32 vCPUs (AMD EPYC).", "vibrations with outer waters by B3LYP-D4 in C-PCM water, in PySCF, 4 runs (47 atoms): 1,493 to 2,262 s each on 32 vCPUs (AMD EPYC, Intel Xeon).", "def2-TZVPD single points in PySCF, in three functionals in SMD water, 3 runs (41 to 47 atoms): 631 to 1,298 s each on 16 vCPUs (AMD EPYC, Intel Xeon).", "a search by a learned potential (OrbMol-v2, with a cheap continuum and a closed-shell stand-in for the centre), with single points by B3LYP-D4 in C-PCM water in PySCF (8 atoms): 56 s on 8 vCPUs (AMD EPYC).", "a search for forms with more bound waters by a learned potential (OrbMol-v2, with a cheap continuum), with single points by B3LYP-D4 in C-PCM water in PySCF (11 atoms): 40 s on 8 vCPUs (AMD EPYC).", "relaxation by B3LYP-D4 in C-PCM water, in PySCF (2 atoms): 17 s on 4 vCPUs (AMD EPYC)."]}